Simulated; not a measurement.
{"formula": "BaMnUO6", "space_group": "P312", "property": "Bader charges", "method": {"name": "r²SCAN+U (U = 1.7 eV on Mn and 1 eV on uranium), with Bader's analysis of the density", "program": "our DFT code", "known_error": "In our tests on over 100 crystals, our DFT code's and VASP's mean charges of an element differed by 0.01 e in the median, and by about 0.3 e at most, in perchlorates, where our DFT code's match a calculation with all the electrons."}, "notes": ["A Bader charge is not an oxidation state: in a salt it's usually smaller, and in an alloy it also counts how the atoms share the space.", "Our own script averages the atoms' charges, and gives any maximum of the density on a bond between two like atoms of a non-metal or metalloid to those atoms.", "The values leave out spin–orbit coupling.", "The remaining notes are on the crystal's structure and ground state.", "In our tests on oxides, the gap in r²SCAN with a U missed measured ones by 0.5 eV on average, and was about as often too wide as too narrow.", "With spin–orbit coupling a gap in r²SCAN+U is usually too narrow, so it needn't be nearer the real one than the gap without.", "r²SCAN+U can choose the wrong magnetic order, or give one to a crystal that really has none."], "caution": "The crystal's structure or ground state is in some doubt; see the notes after the results.", "values": {"mean_charges_e": {"Ba": 1.7, "Mn": 1.99, "U": 2.98, "O": -1.11}, "mean_basin_volumes_Å3": {"Ba": 26.1, "Mn": 6.8, "U": 14.7, "O": 15.7}}, "structure": {"cell": {"a": 5.351, "c": 5.737}, "sites": [["Ba", "1a", 0, 0, 0], ["Mn", "1d", "1/3", "2/3", 0.5], ["U", "1f", "2/3", "1/3", 0.5], ["O", "6l", 0.0229, 0.3901, 0.689]], "relaxed_in": "r²SCAN+U (U = 1.7 eV on Mn and 1 eV on uranium)", "starting_structure": "a calculated one from the Alexandria database"}, "ground_state": {"method": "r²SCAN+U", "program": "our DFT code", "energy_above_hull_meV_per_atom": 57, "magnetic_order": "ferromagnetic", "kind_of_order_is_decided_in_this_method": false}, "notes_on_the_results": {"notes": ["The remaining notes are on the crystal's structure and ground state.", "The magnetic order is undecided, since the lowest states are too close to rank with confidence.", "The gap depends on the order: in r²SCAN+U and on the same k-points, another state, with opposed spins and no net moment, has a gap that is 0.08 eV wider."]}, "run_times": {"this_property": ["Our DFT code, r²SCAN+U single point with Bader charges (9 atoms, 392 k-points, spin-polarised): 72 s on 4 vCPUs (Intel Xeon)."]}}